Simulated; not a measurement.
{"formula": "Cs2PbBi", "space_group": "Pbcm", "property": "relaxed structure and formation energy", "method": {"name": "r²SCAN+rVV10", "program": "our DFT code"}, "notes": ["A learned potential took the relaxation's first steps, and DFT finished it. No distortion of lower symmetry was looked for, except any that an order of spins or orbitals brings, so the crystal may be unstable against one.", "The hull is built from a list of measured and predicted phases of these elements, in the same method. Most of those were relaxed by a learned potential and then loosely by DFT, which in a few left the potential's cell as it was.", "Without spin–orbit coupling, which lowers free atoms of Tl, Pb, Bi and Po, the cohesive energy is too high.", "A label such as Cs1 counts that element's sites, in the structure's order.", "The formation energy is relative to bcc Cs, fcc Pb and rhombohedral Bi.", "Our list of phases has no other structure of this formula, so none was compared."], "caution": "Some of these results are doubtful; see the notes after them.", "values": {"formation_energy_eV_per_atom": -0.521, "energy_above_hull_meV_per_atom": 0, "cohesive_energy_eV_per_atom": 2.32, "band_gap_eV": 0.0, "states_at_fermi_level_per_eV_per_atom": 0.15, "unenhanced_sommerfeld_coefficient_mJ_per_K2_per_mol_of_atoms": 0.36, "density_g_per_cm3": 6.29, "volume_Å3_per_atom": 45.02, "magnetic_order": "none", "formation_energy_with_spin_orbit_eV_per_atom": -0.536, "band_gap_with_spin_orbit_eV": 0.0, "states_at_fermi_level_with_spin_orbit_per_eV_per_atom": null, "dimensions_of_bonding": 3, "is_polar": false, "nearest_neighbours_Å": {"Pb–Bi": 3.1, "Cs–Bi": 3.85}, "neighbours": {"Cs1": "4 Bi (1 at 3.85, 1 at 3.98 and 2 at 4.00 Å), 5 Cs (1 at 4.10, 2 at 4.27 and 2 at 4.30 Å) and 4 Pb (2 at 4.22 and 2 at 4.33 Å)", "Cs2": "4 Bi (1 at 3.94, 1 at 3.99 and 2 at 4.04 Å), 5 Cs (1 at 4.10, 2 at 4.22 and 2 at 4.30 Å) and 4 Pb (2 at 4.22 and 2 at 4.25 Å)", "Pb": "2 Bi at 3.10 Å, 2 Pb at 3.37 Å and 8 Cs (4 at 4.22, 2 at 4.25 and 2 at 4.33 Å)", "Bi": "2 Pb at 3.10 Å (66° apart) and 8 Cs at 3.85 to 4.04 Å"}, "lowest_mixture_of_other_formulas": [{"formula": "CsBi", "space_group": "P2_1/c", "share_of_atoms": 0.5, "formation_energy_eV_per_atom": -0.541, "structure_is_from": "the Materials Project"}, {"formula": "CsPb", "space_group": "I4_1/acd", "share_of_atoms": 0.5, "formation_energy_eV_per_atom": -0.406, "structure_is_by_analogy": true}], "energy_above_that_mixture_meV_per_atom": -47}, "structure": {"cell": {"a": 7.405, "b": 14.414, "c": 6.749}, "sites": [["Cs", "4d", 0.1048, 0.1595, 0.25], ["Cs", "4d", 0.332, 0.4844, 0.25], ["Pb", "4c", 0.5959, 0.25, 0], ["Bi", "4d", 0.1718, 0.8858, 0.25]], "relaxed_in": "r²SCAN+rVV10", "before_relaxation": {"source": "a guess, made by putting other elements into another crystal's structure, and relaxing or resizing it with learned potentials", "space_group": "Pbcm", "cell": {"a": 7.57, "b": 14.696, "c": 6.79}, "sites": [["Cs", "4d", 0.1005, 0.1611, 0.25], ["Cs", "4d", 0.3354, 0.4857, 0.25], ["Pb", "4c", 0.5953, 0.25, 0], ["Bi", "4d", 0.1735, 0.8837, 0.25]]}}, "notes_on_the_results": {"notes": ["The values with spin–orbit coupling rest on a further run, with no atom moved. All the others leave it out. In our tests on six compounds, our DFT code and VASP differed by 0.01 eV per atom on average in the coupling's effect on the formation energy. Its states at the Fermi level have no value with spin–orbit coupling, since the further runs, on their own k-points, don't agree well enough with the ground state.", "The states at the Fermi level are averaged over about 0.1 eV. Its bands overlap so little that this average may be what gives it most of them, so they and the Sommerfeld coefficient are only rough.", "The relaxed crystal is itself among the listed phases, one built by analogy with a form of K₂SnBi.", "No moments survive from a start with parallel spins.", "It has no gap, as the valence and conduction bands overlap, by at least 0.13 eV.", "With spin–orbit coupling any gap is at most 0.03 eV.", "Its bands, in r²SCAN+rVV10, touch or overlap only slightly, and that functional can close a real gap."], "on_the_method": {"known_error": "On compounds with a large volume per atom in our tests, it missed measured formation enthalpies by 0.06 eV per atom and volumes by 1.7% on average. Its competing phases and elements may have used any of our builds. Put on one zero, their energies agreed within 0.13 meV per atom in nine of ten, but about one magnetic run in fifty ended in another state."}}, "run_times": {"relaxation_and_ground_state": ["The learned potential PET-MAD, first guess at the structure, which DFT may not use (16 atoms): 18 s on 4 vCPUs (AMD EPYC).", "Our DFT code, r²SCAN+rVV10 single point, 2 runs (16 atoms): 26 s (48 k-points, light settings) and 61 s (18 k-points, spin-polarised) on 4 vCPUs (Intel Xeon).", "Our DFT code, r²SCAN+rVV10 single point (16 atoms, 48 k-points, spin-polarised, light settings): 15 s on 16 vCPUs (Intel Xeon).", "Our DFT code, r²SCAN+rVV10 relaxation, 2 runs (16 atoms): 31 s (144 k-points, 2 steps) and 34 s (60 k-points, 7 steps) on 16 vCPUs (Intel Xeon).", "Our DFT code, r²SCAN+rVV10 single point with band energies, 3 runs (16 atoms, 64 k-points): from 14 s (bands at 7 k-points) to 62 s (bands at 94 k-points) on 16 vCPUs (Intel Xeon), summing to 1.9 min.", "Our DFT code, r²SCAN+rVV10 single point with density of states (16 atoms, 24 k-points, 192-point k-mesh for the density of states): 20 s on 16 vCPUs (Intel Xeon).", "Our DFT code, r²SCAN+rVV10+SOC single point with density of states (16 atoms, 24 k-points, 192-point k-mesh for the density of states): 15 min on 16 vCPUs (Intel Xeon).", "Our DFT code, r²SCAN+rVV10+SOC single point with band energies (16 atoms, 24 k-points, bands at 13 k-points): 56 s on 16 vCPUs (Intel Xeon).", "Together these used 5.4 vCPU-hours."]}}